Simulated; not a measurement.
{"formula": "GaO(OH)", "space_group": "Pmn2_1", "property": "spin–orbit splittings at the band edges", "method": {"name": "r²SCAN with spin–orbit coupling", "program": "dft", "known_error": "In our tests on 11 semiconductors with no atom heavier than tellurium, r²SCAN's split-off energies were typically 5% under the measured ones (in Carrier and Wei, arXiv:cond-mat/0403409), while its gaps are usually too narrow, and its spin splittings have had only one test against measurement (Sakano et al., arXiv:1205.3005)."}, "notes": ["The bands, and so the gap, were made self-consistent with spin–orbit coupling, with no atom moved.", "Coordinates of k are in the reciprocal axes of the conventional cell.", "The remaining notes are on the crystal's structure and ground state.", "A real form can lie above another if it is made at high pressure or temperature. DFT can also misrank two forms, as r²SCAN puts rutile above anatase, and hcp Co above bcc.", "The gap in r²SCAN is typically 20 to 30% too narrow, by our tests."], "values": {"r²SCAN_gap_without_the_coupling_eV": 4.09, "r²SCAN_gap_with_the_coupling_eV": 4.08, "valence_top_at": "near k = (0.06, 0.5, 0)", "conduction_bottom_at": "Γ", "valence_spin_splitting_meV": 8, "conduction_spin_splitting_meV": 0, "conduction_spin_splitting_coefficient_α_eV_Å": "under 0.05"}, "measured": ["Measured on GaHO2 (Pnma): band gap 4.9 eV (nanostructure, UV-vis absorption).", "Measured on GaO(OH) (α, Pnma): optical gap 5.27 eV (direct allowed transition, sol-gel dip-coated film on quartz, UV-VIS absorption)."], "structure": {"cell": {"a": 2.958, "b": 4.346, "c": 4.905}, "sites": [["Ga", "2a", 0, 0.2216, 0], ["O", "2a", 0, 0.0068, 0.3473], ["O", "2a", 0, 0.4983, 0.642], ["H", "2a", 0, 0.3117, 0.5184]], "relaxed_in": "r²SCAN", "starting_structure": "a calculated one from the Materials Project"}, "ground_state": {"method": "r²SCAN", "program": "dft", "energy_above_hull_meV_per_atom": 14, "magnetic_order": "none"}, "notes_on_the_results": {"notes": ["Without the coupling, neither edge is a threefold level that lies clear of the other bands, so no split-off energy is given.", "Spins at the valence edge: the band's two branches lie 7.7 meV apart. The edge lies 0.118 Å⁻¹ from the zone-boundary point k = (0, 0.5, 0), where time reversal makes them meet, and 10 meV higher than the band there. That is more than the splitting, so the edge has been moved by something else, and no linear coefficient describes it. Close to that point the band's branches part by 2αk, with α of 0.05 eV Å along [1 0 0] and next to nothing across it, which doesn't count as the edge's.", "Spins at the conduction edge: the band's two branches lie within 1 meV of each other. Near Γ they have no splitting that is linear in k, or one with a coefficient under 0.05 eV Å.", "The remaining notes are on the crystal's structure and ground state.", "The crystal lies 14 meV per atom above another structure of this formula, a measured one (COD 2106422) in space group Pnma."]}, "run_times": {"this_property": ["r²SCAN+SOC single point with band energies (8 atoms, 144 k-points, with a search for the band edges over many further k-points): 11 s on 16 vCPUs (AMD EPYC)."]}}